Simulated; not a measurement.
{"formula": "Ag3F4", "space_group": "I4/mmm", "property": "relaxed structure and formation energy", "method": {"name": "r²SCAN", "program": "dft", "known_error": "On oxides and halides in our tests, it missed measured formation enthalpies by 0.07 eV per atom and volumes by 1% on average. Its competing phases and elements may have used any of our builds. Put on one zero, their energies agreed within 0.13 meV per atom in nine of ten, but about one magnetic run in fifty ended in another state."}, "notes": ["A learned potential took the relaxation's first steps, and DFT finished it. No distortion of lower symmetry was looked for, except any that an order of spins or orbitals brings, so the crystal may be unstable against one.", "The hull is built from a list of measured and predicted phases of these elements, in the same method. Most of those were relaxed by a learned potential and then loosely by DFT, which in a few left the potential's cell as it was.", "In our tests the cohesive energies of 22 transition metals missed by 0.4 eV per atom on average, and a compound carries its elements' errors in proportion.", "The states at the Fermi level are averaged over about 0.1 eV.", "A label such as Ag1 counts that element's sites, in the structure's order.", "The formation energy is relative to fcc Ag and F₂ molecules.", "Without a U, r²SCAN can turn an insulating oxide or halide with moments into a metal.", "r²SCAN can give a metal moments that are too large, or that the real one lacks, and can choose the wrong order."], "caution": "Some of these results are doubtful; see the notes after them.", "structure": {"cell": {"a": 4.75, "c": 9.204}, "sites": [["Ag", "2a", 0, 0, 0], ["Ag", "4d", 0, 0.5, 0.25], ["F", "4c", 0, 0.5, 0], ["F", "4e", 0, 0, 0.2601]], "relaxed_in": "r²SCAN", "before_relaxation": {"source": "a calculated one from the Alexandria database", "space_group": "I4/mmm", "cell": {"a": 5.021, "c": 9.047}, "sites": [["Ag", "2a", 0, 0, 0], ["Ag", "4d", 0, 0.5, 0.25], ["F", "4c", 0, 0.5, 0], ["F", "4e", 0, 0, 0.2463]]}}, "values": {"formation_energy_eV_per_atom": -1.179, "energy_above_hull_meV_per_atom": 61, "cohesive_energy_eV_per_atom": 2.91, "band_gap_eV": 0.0, "states_at_fermi_level_per_eV_per_atom": 0.57, "unenhanced_sommerfeld_coefficient_mJ_per_K2_per_mol_of_atoms": 1.34, "density_g_per_cm3": 6.39, "volume_Å3_per_atom": 14.83, "magnetic_order": "ferromagnetic", "kind_of_order_is_decided_in_this_method": false, "net_moment_μB_per_formula_unit": 0.98, "dimensions_of_bonding": 3, "is_polar": false, "nearest_neighbours_Å": {"Ag–F": 2.3}, "neighbours": {"Ag1": "6 F (4 at 2.37 and 2 at 2.39 Å) [AgF₆ octahedron]", "Ag2": "6 F (2 at 2.30 and 4 at 2.38 Å) [AgF₆ octahedron]", "F1": "4 Ag (2 at 2.30 and 2 at 2.37 Å)", "F2": "5 Ag (4 at 2.38 and 1 at 2.39 Å)"}, "shortest_distances_of_other_pairs_Å": {"Ag–Ag": 3.31}, "lowest_mixture_of_other_formulas": [{"formula": "Ag5F7", "space_group": "P-1", "share_of_atoms": 0.857, "formation_energy_eV_per_atom": -1.249, "structure_is_from": "Alexandria"}, {"formula": "AgF", "space_group": "P6_3/mmc", "share_of_atoms": 0.143, "formation_energy_eV_per_atom": -1.159, "structure_is_from": "our own calculations"}], "energy_above_that_mixture_meV_per_atom": 56}, "notes_on_the_results": {"notes": ["Through its 6 F, Ag1 shares edges with 8 Ag, and corners with 4 Ag (Ag–F–Ag 180°). Through its 6 F, Ag2 shares edges with 8 Ag, and corners with 6 Ag (Ag–F–Ag 176 to 180°).", "Without a learned potential's first steps, DFT ends in a similar structure, which isn't clearly lower.", "The crystal lies 61 meV per atom above another structure of this formula, one built by analogy with a form of ErAg₅F₈, in space group I-42d. That structure has a formation energy of −1.241 eV per atom and 13.4 Å³ per atom, and is listed with 14 atoms in its primitive cell. On its own mesh of k-points, that structure's gap is 0.4 eV in r²SCAN (a full calculation may find another magnetic order, and a gap that differs by about 1 eV).", "The AgF in the mixture lies 20 meV per atom below a measured form, which is in space group Fm-3m (COD 9008598).", "The magnetic order is undecided, since the lowest states are too close to rank with confidence.", "The Ag ions lie on a symmetry axis and, by a rough count from the net moment, may have their d level partly filled, and no run started from a Jahn–Teller distortion that alternates from ion to ion. So r²SCAN could have missed a gap that needs such a distortion, or an order of the orbitals or charges."]}, "run_times": {"relaxation_and_ground_state": ["The learned potential PET-MAD, first guess at the structure, which DFT may not use (7 atoms): 13 s on 4 vCPUs (AMD EPYC).", "r²SCAN single point, 23 runs: from 5 s (7 atoms, 200 k-points, light settings) to 34 s (14 atoms, 100 k-points, spin-polarised, light settings) on 4 vCPUs (Intel Xeon), summing to 6.0 min.", "r²SCAN single point, 7 runs (14 atoms, spin-polarised): from 4 s (108 k-points, light settings) to 19 s (392 k-points) on 16 vCPUs, summing to 58 s.", "r²SCAN relaxation, 4 runs (7 atoms): from 7 s (432 k-points, spin-polarised, 6 steps) to 19 s (864 k-points, spin-polarised, 5 steps) on 16 vCPUs, summing to 50 s.", "r²SCAN relaxation (7 atoms, 128 k-points, spin-polarised, 5 steps): 12 s on 4 vCPUs (Intel Xeon).", "r²SCAN single point with band energies (7 atoms, 864 k-points, bands at 199 k-points, spin-polarised): 7 s on 16 vCPUs (AMD EPYC).", "r²SCAN single point with band energies (7 atoms, 864 k-points, bands at 14 k-points, spin-polarised): 30 s on 4 vCPUs (Intel Xeon).", "Together these used 58 vCPU-minutes."]}}